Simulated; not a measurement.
{"formula": "Ga3V8Mo4S24", "space_group": "P1", "property": "relaxed structure and formation energy", "method": {"name": "r²SCAN", "program": "dft", "known_error": "On compounds other than oxides and halides in our tests, it missed measured formation enthalpies by 0.06 eV per atom and volumes by 1.6% on average. Its competing phases and elements may have used any of our builds. Put on one zero, their energies agreed within 0.13 meV per atom in nine of ten, but about one magnetic run in fifty ended in another state."}, "notes": ["A learned potential took the relaxation's first steps, and DFT finished it. No distortion of lower symmetry was looked for, except any that an order of spins or orbitals brings, so the crystal may be unstable against one.", "The hull is built from a list of measured and predicted phases of these elements, in the same method. Most of those were relaxed by a learned potential and then loosely by DFT, which in a few left the potential's cell as it was.", "In our tests the cohesive energies of 22 transition metals missed by 0.4 eV per atom on average, and a compound carries its elements' errors in proportion.", "A label such as Ga1 counts that element's sites, in the structure's order.", "r²SCAN can choose the wrong magnetic order, or give one to a crystal that really has none."], "caution": "Some of these results are doubtful; see the notes after them.", "values": {"formation_energy_eV_per_atom": -1.066, "energy_above_hull_meV_per_atom": 25, "cohesive_energy_eV_per_atom": 4.64, "band_gap_eV": 0.41, "gap_is_direct": false, "least_direct_gap_eV": 0.45, "density_g_per_cm3": 4.25, "volume_Å3_per_atom": 17.73, "magnetic_order": "ferrimagnetic", "kind_of_order_is_decided_in_this_method": false, "net_moment_μB_per_formula_unit": 7.0, "dimensions_of_bonding": 3, "is_polar": true, "nearest_neighbours_Å": {"V–S": 2.27, "Ga–S": 2.28, "Mo–S": 2.32}, "neighbours": {"Ga1, Ga2 and Ga3": "4 S at 2.28 to 2.29 Å [GaS₄ tetrahedron]", "V1, V4, V5, V6, V7 and V8": "6 S at 2.27 to 2.58 Å, 1 Mo at 2.75 to 2.76 Å and 2 V at 2.96 to 2.97 Å [VS₆ octahedron, uneven bonds, angles 75 to 108°]", "V2 and V3": "6 S at 2.29 to 2.57 Å, 2 Mo at 2.83 to 2.91 Å and 1 V at 2.97 Å [VS₆ octahedron, uneven bonds, angles 75 to 103°]", "Mo1 and Mo4": "6 S at 2.34 to 2.62 Å and 3 V at 2.75 to 2.76 Å [MoS₆ octahedron, uneven bonds, angles 74 to 104°]", "Mo2 and Mo3": "6 S at 2.32 to 2.62 Å, 1 Mo at 2.73 Å and 2 V at 2.83 to 2.91 Å [MoS₆ octahedron, uneven bonds, angles 74 to 107°]", "S1 and S9": "1 Ga at 2.28 to 2.29 Å and 3 V at 2.51 to 2.57 Å", "S2, S3, S6, S7, S13, S18, S21 and S23": "2 V at 2.27 to 2.32 Å and 1 Mo at 2.33 to 2.34 Å", "S4, S5, S14, S16, S17, S20, S22 and S24": "1 Ga at 2.28 to 2.29 Å, 2 V at 2.53 to 2.58 Å and 1 Mo at 2.59 to 2.62 Å", "S8 and S12": "1 Ga at 2.28 to 2.29 Å, 1 V at 2.58 Å and 2 Mo at 2.62 Å", "S10 and S15": "1 V at 2.30 to 2.33 Å and 2 Mo at 2.32 Å", "S11 and S19": "3 V at 2.30 Å"}, "lowest_mixture_of_other_formulas": [{"formula": "MoS2", "space_group": "P6_3/mmc", "share_of_atoms": 0.308, "formation_energy_eV_per_atom": -0.977, "structure_is_from": "the Materials Project"}, {"formula": "V3S4", "space_group": "C2/m", "share_of_atoms": 0.308, "formation_energy_eV_per_atom": -1.304, "structure_is_from": "the Materials Project"}, {"formula": "GaV4S8", "space_group": "F-43m", "share_of_atoms": 0.238, "formation_energy_eV_per_atom": -1.136, "structure_is_from": "the Materials Project"}, {"formula": "Ga2S3", "space_group": "Cc", "share_of_atoms": 0.146, "formation_energy_eV_per_atom": -0.813, "structure_is_from": "the Materials Project"}], "energy_above_that_mixture_meV_per_atom": 25}, "structure": {"cell": {"a": 6.846, "b": 9.728, "c": 11.918, "alpha": 113.5, "beta": 106.23, "gamma": 91.01}, "sites": [["Ga", "1a", 0, 0, 0], ["Ga", "1a", 0.3337, 0.33, 0.6655], ["Ga", "1a", 0.6653, 0.6653, 0.3324], ["V", "1a", 0.0733, 0.4641, 0.1417], ["V", "1a", 0.1182, 0.9339, 0.6667], ["V", "1a", 0.2525, 0.6462, 0.5206], ["V", "1a", 0.4534, 0.2721, 0.3315], ["V", "1a", 0.5974, 0.9874, 0.1895], ["V", "1a", 0.7406, 0.129, 0.4748], ["V", "1a", 0.7872, 0.6066, 0.9986], ["V", "1a", 0.932, 0.3221, 0.8559], ["Mo", "1a", 0.1897, 0.5943, 0.9984], ["Mo", "1a", 0.3968, 0.7967, 0.8008], ["Mo", "1a", 0.5328, 0.93, 0.6686], ["Mo", "1a", 0.8559, 0.2586, 0.3312], ["S", "1a", 0.0596, 0.1932, 0.6654], ["S", "1a", 0.0623, 0.6985, 0.6624], ["S", "1a", 0.0704, 0.7108, 0.1753], ["S", "1a", 0.0826, 0.2217, 0.1807], ["S", "1a", 0.234, 0.3697, 0.4829], ["S", "1a", 0.2378, 0.8696, 0.4934], ["S", "1a", 0.2486, 0.3588, 0.9993], ["S", "1a", 0.264, 0.8597, 0.999], ["S", "1a", 0.3909, 0.527, 0.3316], ["S", "1a", 0.4089, 0.0511, 0.8401], ["S", "1a", 0.4132, 0.037, 0.3321], ["S", "1a", 0.4162, 0.5541, 0.8459], ["S", "1a", 0.5602, 0.2, 0.1545], ["S", "1a", 0.5671, 0.7066, 0.1501], ["S", "1a", 0.5849, 0.692, 0.6606], ["S", "1a", 0.6013, 0.1927, 0.666], ["S", "1a", 0.7245, 0.8616, 0.998], ["S", "1a", 0.7366, 0.3752, 0.5079], ["S", "1a", 0.7469, 0.3717, 0.9985], ["S", "1a", 0.7526, 0.8881, 0.5138], ["S", "1a", 0.8934, 0.5349, 0.8216], ["S", "1a", 0.9052, 0.0422, 0.8186], ["S", "1a", 0.9148, 0.0226, 0.3318], ["S", "1a", 0.9282, 0.5235, 0.3305]], "relaxed_in": "r²SCAN", "before_relaxation": {"source": "a calculated one from the Materials Project", "space_group": "P1", "cell": {"a": 6.862, "b": 9.755, "c": 11.954, "alpha": 113.69, "beta": 106.32, "gamma": 90.99}, "sites": [["Ga", "1a", 0, 0, 0], ["Ga", "1a", 0.3325, 0.3308, 0.6652], ["Ga", "1a", 0.6661, 0.6652, 0.3326], ["V", "1a", 0.0739, 0.4658, 0.1403], ["V", "1a", 0.1191, 0.9357, 0.6665], ["V", "1a", 0.2587, 0.6537, 0.5253], ["V", "1a", 0.456, 0.2732, 0.3317], ["V", "1a", 0.5986, 0.991, 0.1913], ["V", "1a", 0.7404, 0.1317, 0.4732], ["V", "1a", 0.7906, 0.606, 0.999], ["V", "1a", 0.9318, 0.3238, 0.8571], ["Mo", "1a", 0.1913, 0.5949, 0.9991], ["Mo", "1a", 0.3987, 0.7974, 0.8014], ["Mo", "1a", 0.535, 0.9323, 0.6677], ["Mo", "1a", 0.8577, 0.2612, 0.3318], ["S", "1a", 0.0559, 0.1933, 0.6649], ["S", "1a", 0.0627, 0.6994, 0.6609], ["S", "1a", 0.0733, 0.7137, 0.1767], ["S", "1a", 0.0854, 0.2255, 0.1814], ["S", "1a", 0.2367, 0.3745, 0.4827], ["S", "1a", 0.2367, 0.8706, 0.4922], ["S", "1a", 0.2505, 0.3585, 0.999], ["S", "1a", 0.268, 0.8606, 0.9999], ["S", "1a", 0.3888, 0.5276, 0.3321], ["S", "1a", 0.4106, 0.0528, 0.8403], ["S", "1a", 0.4124, 0.0391, 0.3323], ["S", "1a", 0.4197, 0.5566, 0.8479], ["S", "1a", 0.5619, 0.2022, 0.1542], ["S", "1a", 0.5699, 0.709, 0.1499], ["S", "1a", 0.5887, 0.6939, 0.6607], ["S", "1a", 0.6031, 0.1936, 0.6652], ["S", "1a", 0.7241, 0.8611, 0.9996], ["S", "1a", 0.7392, 0.3791, 0.5093], ["S", "1a", 0.7466, 0.372, 0.9989], ["S", "1a", 0.7543, 0.892, 0.5143], ["S", "1a", 0.8951, 0.5358, 0.8213], ["S", "1a", 0.9064, 0.0437, 0.8175], ["S", "1a", 0.9178, 0.0249, 0.3321], ["S", "1a", 0.9348, 0.5262, 0.3317]]}}, "notes_on_the_results": {"notes": ["Through its 4 S, Ga1 shares corners with 7 V and 5 Mo. Through its 4 S, Ga2 shares corners with 8 V and 4 Mo. Through its 4 S, Ga3 shares corners with 9 V and 3 Mo. Through its 6 S, each V shares edges with 3 to 4 V and 2 to 3 Mo, and corners with 3 Ga. Through their 6 S, Mo1 and Mo3 each share edges with 5 V and 1 Mo, and corners with 3 Ga. Through its 6 S, Mo2 shares edges with 4 V and 2 Mo, and corners with 3 Ga. Through its 6 S, Mo4 shares edges with 6 V, and corners with 3 Ga.", "The formation energy is relative to α-Ga, bcc V, bcc Mo and orthorhombic S₈.", "No other structure of this formula was found to lie lower.", "The magnetic order is undecided, since the lowest states are too close to rank with confidence.", "The band gap is indirect, from the zone-boundary point k = (0.5, 0, −0.5) to Γ. Both edges of the gap belong to the majority spin. The least direct gap within one spin lies at a point near k = (0.38, 0.22, −0.33). Here k is in the reciprocal axes of the conventional cell.", "Without a U, the gap in r²SCAN of a compound with moments on an open d shell can be several times too narrow."]}, "run_times": {"relaxation_and_ground_state": ["The learned potential PET-OMat, first guess at the structure, which DFT may not use (39 atoms): 14 s on 4 vCPUs (AMD EPYC).", "r²SCAN single point, 46 runs (spin-polarised): from 85 s (39 atoms, 36 k-points, light settings) to 20 min (78 atoms, 18 k-points, light settings) on 16 vCPUs, summing to 4.5 h.", "r²SCAN single point (78 atoms, 24 k-points, spin-polarised, light settings): 14 min on 32 vCPUs (Intel Xeon).", "r²SCAN relaxation (39 atoms, 45 k-points, spin-polarised, 8 steps): 3.4 min on 16 vCPUs (AMD EPYC).", "r²SCAN single point, 16 runs: from 18 s (39 atoms, 36 k-points, light settings) to 3.6 min (78 atoms, 48 k-points, spin-polarised) on 16 vCPUs (AMD EPYC), summing to 21 min.", "r²SCAN relaxation (78 atoms, 12 k-points, spin-polarised, 4 steps): 20 min on 16 vCPUs (AMD EPYC).", "r²SCAN single point with band energies, 2 runs (39 atoms, 96 k-points, spin-polarised): 3.9 min (bands at 68 k-points) and 4.7 min (bands at 151 k-points) on 16 vCPUs (AMD EPYC).", "Together these used 94 vCPU-hours."]}}